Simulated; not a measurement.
{"formula": "NbCrB4", "space_group": "P6/mmm", "property": "magnetocrystalline anisotropy and orbital moments", "method": {"name": "r²SCAN with spin–orbit coupling, in the projected form, by second variation, summed by tetrahedra", "program": "dft", "known_error": "On 20 ferromagnetic metals in our tests, given their measured structures and orders, it had the measured easy direction for 16 and the anisotropy constant within a factor of two for 10, but another order can reverse its sign. r²SCAN has no unique form for spins that can tilt. On 60 random magnets with small cells, in the DFT code but with smearing, older PAW data and coarser k-meshes, the spin–orbit part in its multicollinear form, which we trust less, differed from the projected form's by a median of 21%, and had the other sign for 6. In the projected form, second variation came within 10% of self-consistent runs for 56 of the 58 of those that had both."}, "notes": ["The anisotropy is for 0 K, and includes the dipolar energy. We haven't tested the orbital moments against measurements.", "The remaining notes are on the crystal's structure and ground state.", "r²SCAN can give a metal moments that are too large, or that the real one lacks, and can choose the wrong order."], "values": {"anisotropy_constant_MJ_per_m3": -0.65, "anisotropy_energy_meV_per_magnetic_atom": -0.21, "easy_plane_at_right_angles_to": "c", "direction_is_clear_of_the_k_point_error": true, "orbital_moments_μB": {"spins along c": {"Cr": -0.001}, "spins along a": {"Cr": -0.013}}}, "structure": {"cell": {"a": 3.044, "c": 6.449}, "sites": [["Nb", "1a", 0, 0, 0], ["Cr", "1b", 0, 0, 0.5], ["B", "4h", "1/3", "2/3", 0.264]], "relaxed_in": "r²SCAN", "starting_structure": "a calculated one from the Open Quantum Materials Database"}, "ground_state": {"method": "r²SCAN", "program": "dft", "energy_above_hull_meV_per_atom": 0, "magnetic_order": "antiferromagnetic"}, "notes_on_the_results": {"notes": ["In the calculated order, spins are parallel out to 6.09 Å, and opposed in all of the Cr–Cr pairs at 6.45 Å and in all at 7.13 Å. The real crystal's pattern can be another.", "Spin–orbit coupling is added to the collinear state by second variation. In r²SCAN the spin moments within atomic spheres are Cr ±2.37 μB.", "The spins lie in the plane at right angles to c. Along c they cost 0.209 meV per magnetic atom more, so K = −0.65 MJ/m³, to within about 0.03 from the k-points and how they are summed.", "In meV per magnetic atom, the energy along a less that along c is made of −0.108 from spin–orbit coupling in second variation with smearing, −0.009 from removing the smearing and −0.093 from the dipolar fields between the atoms (without a sample's shape). Half the change in each element's spin–orbit energy is Nb −0.037, Cr −0.070, B +0.000. That splits what two elements cause together equally between them, and would add up to the first part if second order were exact.", "Orbital moments are means over a site's atoms, projected on orthogonalised (Löwdin) atomic orbitals, in second variation, and positive where parallel to the atom's spin.", "The dipolar part is summed over the spin density of the run without spin–orbit coupling. It leaves out each atom's field on itself, taking an atom to be all the points that lie nearest to it. With touching spheres as the atoms, it would be −0.094 meV per magnetic atom, in place of −0.093.", "In its projected form, r²SCAN sees the spin density only along the direction that is being tested, so a tilt of the spins away from that direction has no exchange field.", "The finest k-mesh has 3,456 points. The directions' energies are summed on it by tetrahedra, which have no smearing but converge more slowly with the k-mesh. The density, the spin and orbital moments and the elements' shares have a Gaussian smearing of 0.1 eV. The PAW data and the cutoff, of 528 eV, are the defaults of the DFT code."]}, "run_times": {"this_property": ["r²SCAN single point (12 atoms, 432 k-points, spin-polarised): 20 s on 4 vCPUs (Intel Xeon).", "NumPy and SciPy, dipolar sum over the spin density: 6 s on 4 vCPUs (Intel Xeon).", "r²SCAN single point with force-theorem magnetic anisotropy, continued from the converged state (12 atoms, 432 k-points, 3,456-point k-mesh for the non-self-consistent bands, spin-polarised): 5.5 min on 4 vCPUs (Intel Xeon).", "Together these used 24 vCPU-minutes."]}}